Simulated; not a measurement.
{"formula": "Sr2MgAu3Sb4", "space_group": "P-4m2", "property": "plasma frequency and Fermi velocity", "method": {"name": "r²SCAN+rVV10", "program": "The DFT code and BoltzTraP2 26.3.1", "known_error": "In our tests on 28 metals, its plasma frequencies missed the measured ones by 13% in the median and were mostly too high, most of all in the magnets Fe and FeSn, at 1.7 and 2.6 times the measured."}, "notes": ["BoltzTraP2 interpolated the bands from 216 irreducible k-points. The sums over the Fermi surface are at 300 K, without spin–orbit coupling. The plasma frequency is Drude's, unscreened. All electrons are taken to have one mean free path λ, which isn't calculated. Correlations that make electrons heavier are left out."], "structure": {"cell": {"a": 4.708, "c": 11.729}, "sites": [["Sr", "2g", 0, 0.5, 0.2591], ["Mg", "1a", 0, 0, 0], ["Au", "1b", 0.5, 0.5, 0], ["Au", "2g", 0, 0.5, 0.6362], ["Sb", "1c", 0.5, 0.5, 0.5], ["Sb", "1d", 0, 0, 0.5], ["Sb", "2g", 0, 0.5, 0.8625]], "relaxed_in": "r²SCAN+rVV10", "starting_structure": "a calculated one from the Alexandria database"}, "values": {"plasma_frequency_eV": 4.11, "rms_fermi_velocity_1e5_m_per_s": 10.5, "resistivity_times_mean_free_path_1e-16_ohm_m2": 33.3, "lowest_plasma_frequency_eV": 0.89, "highest_plasma_frequency_eV": 5.0, "resistivity_times_mean_free_path_along_best_axis_1e-16_ohm_m2": 22.8, "resistivity_times_mean_free_path_along_worst_axis_1e-16_ohm_m2": 382}, "ground_state": {"method": "r²SCAN+rVV10", "program": "dft", "energy_above_hull_meV_per_atom": 115, "magnetic_order": "none"}, "notes_on_the_results": {"notes": ["The plasma frequency is 5.00 eV in the ab plane and 0.89 along c, with a root mean square of 4.11. On their own k-mesh, these sums have 0.15 states per eV and atom at the Fermi level.", "The resistivity times λ is 22.8 × 10⁻¹⁶ Ω m² in the ab plane and 382 along c, with a harmonic mean of 33.3."]}, "run_times": {"this_property": ["r²SCAN+rVV10 single point with band energies, 5 runs (10 atoms, 196 k-points): from 10 s (bands at 92 k-points) to 2.1 min (bands at 320 k-points) on 16 vCPUs, summing to 4.2 min.", "BoltzTraP2, band interpolation and Boltzmann transport, 3 runs (10 atoms, 5 bands): from 4 s (40 irreducible k-points) to 5 s (216 irreducible k-points) on 4 vCPUs (AMD EPYC), summing to 13 s.", "Together these used 68 vCPU-minutes."]}}